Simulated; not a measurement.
{"formula": "C10H20CaN2O8S2", "space_group": "P-1", "property": "electric field gradients and quadrupole couplings", "method": {"name": "r²SCAN+rVV10", "program": "dft", "known_error": "In our tests on 74 crystals, 83 quadrupole couplings of various elements lay typically 10% from the measured ones, and within 25% four times in five, though small ones can be far off."}, "notes": ["The gradients are for atoms at rest. Vzz is the tensor's principal value of largest size. A coupling is the size of eQVzz/h, for the isotope's tabulated quadrupole moment Q (Stone, IAEA, INDC(NDS)-0833, 2021). A site's number counts its element's sites in the structure's order.", "Our tests had no ²H, and no ¹⁴N in a molecule. Where water or a CH₃, NH₃ or NH₄ group turns, a measured coupling is an average, and can be far smaller.", "The remaining notes are on the crystal's structure and ground state.", "The gap in r²SCAN+rVV10 is typically 20 to 30% too narrow, by our tests."], "structure": {"cell": {"a": 5.472, "b": 7.818, "c": 9.572, "alpha": 72.01, "beta": 84.53, "gamma": 91.06}, "sites": [["Ca", "1a", 0, 0, 0], ["C", "2i", 0.058, 0.5716, 0.1871], ["C", "2i", 0.2073, 0.598, 0.5902], ["C", "2i", 0.2098, 0.7804, 0.4721], ["C", "2i", 0.2825, 0.5694, 0.0859], ["C", "2i", 0.4556, 0.82, 0.3773], ["O", "2i", 0.0767, 0.2974, 0.8369], ["O", "2i", 0.2623, 0.9321, 0.8172], ["O", "2i", 0.3211, 0.0241, 0.1279], ["O", "2i", 0.3928, 0.1645, 0.3152], ["N", "2i", 0.0099, 0.4254, 0.3046], ["H", "2i", 0.0593, 0.7848, 0.4036], ["H", "2i", 0.1196, 0.3196, 0.3125], ["H", "2i", 0.1824, 0.8841, 0.5262], ["H", "2i", 0.2086, 0.4888, 0.5409], ["H", "2i", 0.2309, 0.5944, 0.9742], ["H", "2i", 0.3715, 0.5898, 0.6484], ["H", "2i", 0.371, 0.4422, 0.1211], ["H", "2i", 0.4122, 0.6797, 0.0812], ["H", "2i", 0.3961, 0.1782, 0.5545], ["H", "2i", 0.4954, 0.7239, 0.3171], ["S", "2i", 0.4772, 0.0355, 0.2413]], "relaxed_in": "r²SCAN+rVV10", "starting_structure": "a measured one from the Crystallography Open Database"}, "values": {"sites": {"Ca": {"Vzz_1e21_V_per_m2": 1.6, "asymmetry": 0.8, "isotope": "43Ca", "quadrupole_coupling_size_MHz": 1.57, "highest_NQR_line_MHz": 0.314}, "C1": {"Vzz_1e21_V_per_m2": 3.81, "asymmetry": 0.46}, "C2": {"Vzz_1e21_V_per_m2": 2.94, "asymmetry": 0.25}, "C3": {"Vzz_1e21_V_per_m2": -0.99, "asymmetry": 0.76}, "C4": {"Vzz_1e21_V_per_m2": 0.88, "asymmetry": 0.71}, "C5": {"Vzz_1e21_V_per_m2": 1.7, "asymmetry": 0.47}, "O1": {"Vzz_1e21_V_per_m2": -13.5, "asymmetry": 0.54, "isotope": "17O", "quadrupole_coupling_size_MHz": 8.34, "highest_NQR_line_MHz": 2.38}, "O2": {"Vzz_1e21_V_per_m2": 12.8, "asymmetry": 0.04, "isotope": "17O", "quadrupole_coupling_size_MHz": 7.9, "highest_NQR_line_MHz": 2.37}, "O3": {"Vzz_1e21_V_per_m2": 12.6, "asymmetry": 0.15, "isotope": "17O", "quadrupole_coupling_size_MHz": 7.83, "highest_NQR_line_MHz": 2.34}, "O4": {"Vzz_1e21_V_per_m2": 12.4, "asymmetry": 0.11, "isotope": "17O", "quadrupole_coupling_size_MHz": 7.65, "highest_NQR_line_MHz": 2.29}, "N": {"Vzz_1e21_V_per_m2": -6.69, "asymmetry": 0.32, "Vzz_axis": "at 88° to the line to its nearest atom, an H", "isotope": "14N", "quadrupole_coupling_size_MHz": 3.31, "highest_NQR_line_MHz": 2.74}, "H1": {"Vzz_1e21_V_per_m2": 2.67, "asymmetry": 0.03, "isotope": "2H", "quadrupole_coupling_size_MHz": 0.184, "highest_NQR_line_MHz": 0.14}, "H2": {"Vzz_1e21_V_per_m2": 3.14, "asymmetry": 0.21, "isotope": "2H", "quadrupole_coupling_size_MHz": 0.217, "highest_NQR_line_MHz": 0.174}, "H3": {"Vzz_1e21_V_per_m2": 2.7, "asymmetry": 0.04, "isotope": "2H", "quadrupole_coupling_size_MHz": 0.187, "highest_NQR_line_MHz": 0.142}, "H4": {"Vzz_1e21_V_per_m2": 2.69, "asymmetry": 0.06, "isotope": "2H", "quadrupole_coupling_size_MHz": 0.186, "highest_NQR_line_MHz": 0.142}, "H5": {"Vzz_1e21_V_per_m2": 2.79, "asymmetry": 0.05, "isotope": "2H", "quadrupole_coupling_size_MHz": 0.193, "highest_NQR_line_MHz": 0.147}, "H6": {"Vzz_1e21_V_per_m2": 2.65, "asymmetry": 0.07, "isotope": "2H", "quadrupole_coupling_size_MHz": 0.183, "highest_NQR_line_MHz": 0.141}, "H7": {"Vzz_1e21_V_per_m2": 2.77, "asymmetry": 0.06, "isotope": "2H", "quadrupole_coupling_size_MHz": 0.192, "highest_NQR_line_MHz": 0.146}, "H8": {"Vzz_1e21_V_per_m2": 2.73, "asymmetry": 0.03, "isotope": "2H", "quadrupole_coupling_size_MHz": 0.188, "highest_NQR_line_MHz": 0.143}, "H9": {"Vzz_1e21_V_per_m2": 2.7, "asymmetry": 0.04, "isotope": "2H", "quadrupole_coupling_size_MHz": 0.187, "highest_NQR_line_MHz": 0.142}, "H10": {"Vzz_1e21_V_per_m2": 2.72, "asymmetry": 0.04, "isotope": "2H", "quadrupole_coupling_size_MHz": 0.188, "highest_NQR_line_MHz": 0.143}, "S": {"Vzz_1e21_V_per_m2": -2.63, "asymmetry": 0.62, "isotope": "33S", "quadrupole_coupling_size_MHz": 4.42, "highest_NQR_line_MHz": 2.34}}}, "ground_state": {"method": "r²SCAN+rVV10", "program": "dft", "energy_above_hull_meV_per_atom": 114, "magnetic_order": "none"}, "notes_on_the_results": {"notes": ["By Löwdin's projections, N's p orbital along the axis of Vzz holds 1.59 electrons, and the two across it 1.24 each on average. These counts move charge from anions to cations, so they compare only between sites with like neighbours, and to about 0.03 electron. In our tests such counts followed large changes of a gradient, but not always those of about 10%.", "The remaining notes are on the crystal's structure and ground state.", "Its volume ends 5% smaller than in the measured structure from which it began. The calculation leaves out thermal and zero-point expansion."]}, "run_times": {"this_property": ["r²SCAN+rVV10 single point with electric field gradients (43 atoms, 105 k-points): 18 s on 16 vCPUs (AMD EPYC).", "r²SCAN+rVV10 single point (43 atoms, 105 k-points): 28 s on 16 vCPUs (AMD EPYC).", "Together these used 12 vCPU-minutes."]}}